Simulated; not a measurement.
{"formula": "CsAuI3", "space_group": "I4/mmm", "property": "orbital make-up of the electronic states", "method": {"name": "r²SCAN+rVV10, with Löwdin's projections of the states", "program": "our DFT code", "known_error": "In our tests on 61 crystals, our DFT code and VASP agreed within 0.05 eV on a centre and 1 point on a share nine times in ten, but another choice of orbitals often changes a share by 10 to 60% of itself, and typically moves a centre by 0.1 eV, or by 0.3 for an early metal's d and 0.7 for a metal's p."}, "notes": ["Our DFT code projects the states on free atoms' orbitals, made orthogonal by Löwdin's method, and our own script averages over energy, so counts and shares are approximate.", "A shell's centre is the mean energy of the middle 80% of its filled states, over all its element's atoms, and its marks are the means around their 10% and 90% points. Its count includes its share of the bonds, so a formally empty shell has one too.", "Energies are from the valence-band top, and states are counted down to −12 eV, or −17 for Cs 5p and I 5p. A shell may have gaps between its marks, so its centre is a mean and needn't be a level. Weight in a distant band can pull a mark far out, and the centre too.", "The shares of the highest filled and the lowest empty state are means over any states that are degenerate with them. Those within 0.3 eV can differ, since a flatter band nearby can outweigh that state.", "The rest of the states lies in shells that aren't named, such as most elements' outer s, or in no orbital, as between the atoms. Most metals' empty p shells aren't projected on, so their neighbours' counts and shares take in part of that weight.", "The empty d shell of Cs isn't projected on, so the other atoms' shares take in part of that weight.", "These states are calculated without spin–orbit coupling, which would split Au 5d, Cs 5p and I 5p."], "caution": "The crystal's structure or ground state is in some doubt; see the notes after the results.", "values": {"filled_shells": {"Cs 5p": {"electrons_per_atom": 6.0, "centre_eV": -7.84, "lower_mark_eV": -7.9, "upper_mark_eV": -7.8}, "Au 5d": {"electrons_per_atom": 9.5, "centre_eV": -3.68, "lower_mark_eV": -5.1, "upper_mark_eV": -1.6}, "I 5p": {"electrons_per_atom": 5.4, "centre_eV": -1.85, "lower_mark_eV": -4.5, "upper_mark_eV": -0.7}}, "shares_within_0.3_eV_of_the_valence_band_top_percent": {"I 5p": 64, "Au 5d": 20, "the rest": 16}, "shares_within_0.3_eV_of_the_conduction_band_bottom_percent": {"I 5p": 72, "Au 5d": 22, "the rest": 6}, "shares_of_the_highest_filled_state_percent": {"I 5p": 58, "Au 5d": 23, "the rest": 20}, "shares_of_the_lowest_empty_state_percent": {"I 5p": 74, "Au 5d": 21, "the rest": 5}}, "structure": {"cell": {"a": 8.216, "c": 11.992}, "sites": [["Cs", "4d", 0, 0.5, 0.25], ["Au", "2a", 0, 0, 0], ["Au", "2b", 0, 0, 0.5], ["I", "4e", 0, 0, 0.2183], ["I", "8h", 0.2689, 0.2689, 0]], "relaxed_in": "r²SCAN+rVV10", "starting_structure": "a measured one from the Crystallography Open Database"}, "ground_state": {"method": "r²SCAN+rVV10", "program": "our DFT code", "energy_above_hull_meV_per_atom": 0, "magnetic_order": "none"}, "notes_on_the_results": {"notes": ["The highest energy at which Cs 5p holds most of the states is −7.76 eV, and the next band begins 1.85 eV above that.", "The remaining notes are on the crystal's structure and ground state.", "Only estimates put some other structures of this formula higher, so one may still be lower. They rest partly on a stored DFT result in our DFT code's r²SCAN, shifted by a fit to the scale of our DFT code's r²SCAN+rVV10, and partly on a structure that a learned potential relaxed, and DFT didn't.", "In our tests on compounds of Rh, Ir, Pd, Pt or Au with oxygen or a halogen, so narrow a gap in r²SCAN+rVV10 was typically 45 to 65% narrower than HSE06's, which may itself be too wide."]}, "run_times": {"this_property": ["Our DFT code, r²SCAN+rVV10 single point with density of states (10 atoms, 5×5×5 k-mesh, 10×10×10 k-mesh for the density of states): 32 s on 16 vCPUs (AMD EPYC)."]}}